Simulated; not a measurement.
{"material": "amorphous La₀.₈Ta₀.₂O₁.₇ on GaN", "family": "amorphous insulators on GaN and silicon carbide", "design": {"channel": "GaN", "host": "La", "guest": "Ta", "share": 0.2, "nitrogen": 0}, "what": "one periodic stack of amorphous La₀.₈Ta₀.₂O₁.₇ and GaN(0001), with two interfaces", "formula": "Ga120La29Ta7H18N120O70", "method": "Quenched from the melt with the learned potential PET-MAD, and partly relaxed in r²SCAN with the channel's inner planes held. The barriers use this stack's line-up, HSE06 edges for the channel, and dielectric-dependent PBE0 edges for the vibrating glass. The channel is two mirrored halves, whose backs are capped with hydrogen and face each other across a gap.", "check_against_measurements": {"summary": "Barriers for holes were compared with 18 photoemission values from three groups, mostly of simple oxides on GaN. A change of insulator within one group's values was 0.63 eV off, against 1.03 eV for predicting no change, but among the metal oxides alone it was hardly better than predicting no change. Barriers for electrons failed the same check (1.6 eV off, no better than no change), and oxynitrides, the interface's own dipole and the other properties are unchecked.", "properties": {"barrier for holes": {"bar": "missed, with an error in a change of 0.63 eV, where 0.5 was allowed and predicting no change gives 1.03", "least_change_taken_as_resolved": "0.65 eV"}}, "failed": {"barrier for electrons": "an error in a change of 1.63 eV, against a bar of 0.50 and 1.60 for predicting no change"}}, "known_limit": "Against 12 measured cases on GaN and SiC, ten of this method's conduction edges were within about 0.8 eV, as often high as low. MgO's was about 3 eV too low, and that of an oxide of Al and Ti 1.5 eV too high. So a change in the barrier for electrons between insulators was no better than predicting none.", "caveats": ["By our own rule, a cell is partly crystallised if its cations' strongest Bragg peak is over half a perfect crystal's. Glassy ones have 0.15 to 0.4 of it, and some lie between.", "The hybrid's gaps of these glasses can miss those of real films by about 2 eV either way. Silica's is 9.9 eV against a measured 8.9 (Afanas'ev and Stesmans, 2000), and MgO's barriers on GaN are 2.3 eV for holes and 0.1 for electrons, against a measured 1.2 and 2.8 (Supardan and colleagues, 2019)."], "against_photoemission": "This very pair wasn't compared. In the check's La₂O₃ on GaN, the barrier for holes is 0.97 eV below one group's measured value. This design may miss by another amount.", "quench_ps": 13.8, "partly_crystallised": false, "strongest_bragg_peak_of_the_cations": 0.474, "barriers_ev": {"electrons": 1.934, "holes": 0.4}, "r2scan_gap_at_one_k_point_ev": 2.092, "largest_force_left_ev_angstrom": 0.083, "structure_from_learned_potential": {"lattice_angstrom": [[9.567, 5.524, 0.0], [-9.567, 5.524, 0.0], [0.0, 0.0, 47.02]], "sites_fractional": [["Ga", 0.0005, 0.4993, 0.586], ["Ga", 0.1622, 0.8321, 0.5964], ["Ga", 0.9938, 0.9926, 0.5987], ["Ga", 0.1692, 0.333, 0.5883], ["Ga", 0.3204, 0.6586, 0.5974], ["Ga", 0.3366, 0.1689, 0.5979], ["Ga", 0.502, 0.5043, 0.598], ["Ga", 0.6615, 0.8311, 0.5994], ["Ga", 0.4892, 0.9903, 0.5969], ["Ga", 0.669, 0.3243, 0.597], ["Ga", 0.83, 0.6592, 0.5971], ["Ga", 0.8336, 0.1614, 0.5961], ["N", 0.1643, 0.6683, 0.5807], ["N", 0.3282, 0.9998, 0.5829], ["N", 0.1637, 0.1622, 0.5841], ["N", 0.3346, 0.4998, 0.5821], ["N", 0.4915, 0.8236, 0.584], ["N", 0.5046, 0.336, 0.5842], ["N", 0.6674, 0.6677, 0.5837], ["N", 0.8304, 0.9942, 0.5833], ["N", 0.6635, 0.1564, 0.583], ["N", 0.8302, 0.4934, 0.5819], ["N", 0.9946, 0.8291, 0.5832], ["N", 0.0002, 0.3309, 0.5815], ["Ga", 0.1696, 0.6701, 0.5396], ["Ga", 0.3333, 0.0002, 0.5416], ["Ga", 0.1662, 0.1629, 0.5411], ["Ga", 0.3365, 0.5027, 0.5405], ["Ga", 0.5002, 0.8327, 0.5423], ["Ga", 0.5005, 0.3341, 0.5423], ["Ga", 0.6669, 0.6678, 0.5422], ["Ga", 0.8325, 0.9977, 0.542], ["Ga", 0.6656, 0.1649, 0.5416], ["Ga", 0.8298, 0.4996, 0.5401], ["Ga", 0.9991, 0.8327, 0.5419], ["Ga", 0.9984, 0.3307, 0.539], ["N", 0.0, 0.5, 0.5279], ["N", 0.1667, 0.8333, 0.5279], ["N", 0.0, 0.0, 0.5279], ["N", 0.1667, 0.3333, 0.5279], ["N", 0.3333, 0.6667, 0.5279], ["N", 0.3333, 0.1667, 0.5279], ["N", 0.5, 0.5, 0.5279], ["N", 0.6667, 0.8333, 0.5279], ["N", 0.5, 0.0, 0.5279], ["N", 0.6667, 0.3333, 0.5279], ["N", 0.8333, 0.6667, 0.5279], ["N", 0.8333, 0.1667, 0.5279], ["Ga", 0.0, 0.5, 0.4862], ["Ga", 0.1667, 0.8333, 0.4862], ["Ga", 0.0, 0.0, 0.4862], ["Ga", 0.1667, 0.3333, 0.4862], ["Ga", 0.3333, 0.6667, 0.4862], ["Ga", 0.3333, 0.1667, 0.4862], ["Ga", 0.5, 0.5, 0.4862], ["Ga", 0.6667, 0.8333, 0.4862], ["Ga", 0.5, 0.0, 0.4862], ["Ga", 0.6667, 0.3333, 0.4862], ["Ga", 0.8333, 0.6667, 0.4862], ["Ga", 0.8333, 0.1667, 0.4862], ["N", 0.1667, 0.6667, 0.4726], ["N", 0.3333, 1.0, 0.4726], ["N", 0.1667, 0.1667, 0.4726], ["N", 0.3333, 0.5, 0.4726], ["N", 0.5, 0.8333, 0.4726], ["N", 0.5, 0.3333, 0.4726], ["N", 0.6667, 0.6667, 0.4726], ["N", 0.8333, 1.0, 0.4726], ["N", 0.6667, 0.1667, 0.4726], ["N", 0.8333, 0.5, 0.4726], ["N", 0.0, 0.8333, 0.4726], ["N", 1.0, 0.3333, 0.4726], ["Ga", 0.1667, 0.6667, 0.431], ["Ga", 0.3333, 1.0, 0.431], ["Ga", 0.1667, 0.1667, 0.431], ["Ga", 0.3333, 0.5, 0.431], ["Ga", 0.5, 0.8333, 0.431], ["Ga", 0.5, 0.3333, 0.431], ["Ga", 0.6667, 0.6667, 0.431], ["Ga", 0.8333, 1.0, 0.431], ["Ga", 0.6667, 0.1667, 0.431], ["Ga", 0.8333, 0.5, 0.431], ["Ga", 0.0, 0.8333, 0.431], ["Ga", 1.0, 0.3333, 0.431], ["N", 0.0, 0.5, 0.4174], ["N", 0.1667, 0.8333, 0.4174], ["N", 0.0, 0.0, 0.4174], ["N", 0.1667, 0.3333, 0.4174], ["N", 0.3333, 0.6667, 0.4174], ["N", 0.3333, 0.1667, 0.4174], ["N", 0.5, 0.5, 0.4174], ["N", 0.6667, 0.8333, 0.4174], ["N", 0.5, 0.0, 0.4174], ["N", 0.6667, 0.3333, 0.4174], ["N", 0.8333, 0.6667, 0.4174], ["N", 0.8333, 0.1667, 0.4174], ["Ga", 0.0, 0.5, 0.3758], ["Ga", 0.1667, 0.8333, 0.3758], ["Ga", 0.0, 0.0, 0.3758], ["Ga", 0.1667, 0.3333, 0.3758], ["Ga", 0.3333, 0.6667, 0.3758], ["Ga", 0.3333, 0.1667, 0.3758], ["Ga", 0.5, 0.5, 0.3758], ["Ga", 0.6667, 0.8333, 0.3758], ["Ga", 0.5, 0.0, 0.3758], ["Ga", 0.6667, 0.3333, 0.3758], ["Ga", 0.8333, 0.6667, 0.3758], ["Ga", 0.8333, 0.1667, 0.3758], ["N", 0.1667, 0.6667, 0.3622], ["N", 0.3333, 1.0, 0.3622], ["N", 0.1667, 0.1667, 0.3622], ["N", 0.3333, 0.5, 0.3622], ["N", 0.5, 0.8333, 0.3622], ["N", 0.5, 0.3333, 0.3622], ["N", 0.6667, 0.6667, 0.3622], ["N", 0.8333, 1.0, 0.3622], ["N", 0.6667, 0.1667, 0.3622], ["N", 0.8333, 0.5, 0.3622], ["N", 0.0, 0.8333, 0.3622], ["N", 1.0, 0.3333, 0.3622], ["H", 0.3333, 1.0, 0.3405], ["H", 0.1667, 0.1667, 0.3405], ["H", 0.3333, 0.5, 0.3405], ["H", 0.5, 0.8333, 0.3405], ["H", 0.6667, 0.6667, 0.3405], ["H", 0.6667, 0.1667, 0.3405], ["H", 0.8333, 0.5, 0.3405], ["H", 0.0, 0.8333, 0.3405], ["H", 1.0, 0.3333, 0.3405], ["Ga", 0.0084, 0.5073, 0.9982], ["Ga", 0.1745, 0.836, 0.9988], ["Ga", 0.9992, 0.9979, 0.9963], ["Ga", 0.1721, 0.3307, 0.9979], ["Ga", 0.3394, 0.669, 0.001], ["Ga", 0.3377, 0.1634, 0.9997], ["Ga", 0.5004, 0.4967, 0.0096], ["Ga", 0.6634, 0.8281, 0.0016], ["Ga", 0.5057, 0.0029, 0.9975], ["Ga", 0.6764, 0.3491, 0.9997], ["Ga", 0.8347, 0.6657, 0.0116], ["Ga", 0.8378, 0.1737, 0.9961], ["N", 0.1719, 0.6695, 0.0137], ["N", 0.3383, 0.9991, 0.0136], ["N", 0.1671, 0.1617, 0.0122], ["N", 0.3339, 0.4978, 0.0145], ["N", 0.5035, 0.8377, 0.0144], ["N", 0.5025, 0.3313, 0.0149], ["N", 0.6669, 0.6639, 0.0169], ["N", 0.8342, 0.0016, 0.0115], ["N", 0.6718, 0.1753, 0.0114], ["N", 0.8435, 0.5032, 0.0157], ["N", 0.003, 0.8349, 0.013], ["N", 0.0064, 0.3373, 0.0115], ["Ga", 0.1667, 0.6669, 0.0549], ["Ga", 0.3348, 0.9996, 0.0548], ["Ga", 0.1667, 0.1662, 0.0542], ["Ga", 0.3303, 0.4994, 0.0564], ["Ga", 0.4999, 0.8348, 0.0554], ["Ga", 0.5, 0.3301, 0.0566], ["Ga", 0.6659, 0.6681, 0.0585], ["Ga", 0.8346, 0.0018, 0.0539], ["Ga", 0.6674, 0.1666, 0.0538], ["Ga", 0.8346, 0.4967, 0.057], ["Ga", 0.0048, 0.8381, 0.0559], ["Ga", 0.0004, 0.3334, 0.0539], ["N", 0.0, 0.5, 0.0688], ["N", 0.1667, 0.8333, 0.0688], ["N", 0.0, 0.0, 0.0688], ["N", 0.1667, 0.3333, 0.0688], ["N", 0.3333, 0.6667, 0.0688], ["N", 0.3333, 0.1667, 0.0688], ["N", 0.5, 0.5, 0.0688], ["N", 0.6667, 0.8333, 0.0688], ["N", 0.5, 0.0, 0.0688], ["N", 0.6667, 0.3333, 0.0688], ["N", 0.8333, 0.6667, 0.0688], ["N", 0.8333, 0.1667, 0.0688], ["Ga", 0.0, 0.5, 0.1105], ["Ga", 0.1667, 0.8333, 0.1105], ["Ga", 0.0, 0.0, 0.1105], ["Ga", 0.1667, 0.3333, 0.1105], ["Ga", 0.3333, 0.6667, 0.1105], ["Ga", 0.3333, 0.1667, 0.1105], ["Ga", 0.5, 0.5, 0.1105], ["Ga", 0.6667, 0.8333, 0.1105], ["Ga", 0.5, 0.0, 0.1105], ["Ga", 0.6667, 0.3333, 0.1105], ["Ga", 0.8333, 0.6667, 0.1105], ["Ga", 0.8333, 0.1667, 0.1105], ["N", 0.1667, 0.6667, 0.1241], ["N", 0.3333, 1.0, 0.1241], ["N", 0.1667, 0.1667, 0.1241], ["N", 0.3333, 0.5, 0.1241], ["N", 0.5, 0.8333, 0.1241], ["N", 0.5, 0.3333, 0.1241], ["N", 0.6667, 0.6667, 0.1241], ["N", 0.8333, 1.0, 0.1241], ["N", 0.6667, 0.1667, 0.1241], ["N", 0.8333, 0.5, 0.1241], ["N", 0.0, 0.8333, 0.1241], ["N", 1.0, 0.3333, 0.1241], ["Ga", 0.1667, 0.6667, 0.1657], ["Ga", 0.3333, 1.0, 0.1657], ["Ga", 0.1667, 0.1667, 0.1657], ["Ga", 0.3333, 0.5, 0.1657], ["Ga", 0.5, 0.8333, 0.1657], ["Ga", 0.5, 0.3333, 0.1657], ["Ga", 0.6667, 0.6667, 0.1657], ["Ga", 0.8333, 1.0, 0.1657], ["Ga", 0.6667, 0.1667, 0.1657], ["Ga", 0.8333, 0.5, 0.1657], ["Ga", 0.0, 0.8333, 0.1657], ["Ga", 1.0, 0.3333, 0.1657], ["N", 0.0, 0.5, 0.1793], ["N", 0.1667, 0.8333, 0.1793], ["N", 0.0, 0.0, 0.1793], ["N", 0.1667, 0.3333, 0.1793], ["N", 0.3333, 0.6667, 0.1793], ["N", 0.3333, 0.1667, 0.1793], ["N", 0.5, 0.5, 0.1793], ["N", 0.6667, 0.8333, 0.1793], ["N", 0.5, 0.0, 0.1793], ["N", 0.6667, 0.3333, 0.1793], ["N", 0.8333, 0.6667, 0.1793], ["N", 0.8333, 0.1667, 0.1793], ["Ga", 0.0, 0.5, 0.2209], ["Ga", 0.1667, 0.8333, 0.2209], ["Ga", 0.0, 0.0, 0.2209], ["Ga", 0.1667, 0.3333, 0.2209], ["Ga", 0.3333, 0.6667, 0.2209], ["Ga", 0.3333, 0.1667, 0.2209], ["Ga", 0.5, 0.5, 0.2209], ["Ga", 0.6667, 0.8333, 0.2209], ["Ga", 0.5, 0.0, 0.2209], ["Ga", 0.6667, 0.3333, 0.2209], ["Ga", 0.8333, 0.6667, 0.2209], ["Ga", 0.8333, 0.1667, 0.2209], ["N", 0.1667, 0.6667, 0.2346], ["N", 0.3333, 1.0, 0.2346], ["N", 0.1667, 0.1667, 0.2346], ["N", 0.3333, 0.5, 0.2346], ["N", 0.5, 0.8333, 0.2346], ["N", 0.5, 0.3333, 0.2346], ["N", 0.6667, 0.6667, 0.2346], ["N", 0.8333, 1.0, 0.2346], ["N", 0.6667, 0.1667, 0.2346], ["N", 0.8333, 0.5, 0.2346], ["N", 0.0, 0.8333, 0.2346], ["N", 1.0, 0.3333, 0.2346], ["H", 0.3333, 1.0, 0.2562], ["H", 0.1667, 0.1667, 0.2562], ["H", 0.3333, 0.5, 0.2562], ["H", 0.5, 0.8333, 0.2562], ["H", 0.6667, 0.6667, 0.2562], ["H", 0.6667, 0.1667, 0.2562], ["H", 0.8333, 0.5, 0.2562], ["H", 0.0, 0.8333, 0.2562], ["H", 1.0, 0.3333, 0.2562], ["O", 0.7222, 0.5006, 0.8726], ["O", 0.1629, 0.8338, 0.9599], ["O", 0.3836, 0.0103, 0.781], ["O", 0.0287, 0.918, 0.8528], ["La", 0.2796, 0.9878, 0.6661], ["La", 0.5491, 0.6712, 0.8145], ["O", 0.9858, 0.9691, 0.9571], ["La", 0.1033, 0.7316, 0.7316], ["O", 0.2618, 0.1863, 0.7468], ["O", 0.6397, 0.1869, 0.8894], ["O", 0.4604, 0.0289, 0.8332], ["La", 0.0448, 0.1956, 0.6644], ["O", 0.4798, 0.5559, 0.8589], ["O", 0.7777, 0.8489, 0.8235], ["O", 0.0692, 0.24, 0.7174], ["O", 0.3481, 0.1881, 0.6365], ["O", 0.042, 0.7776, 0.8977], ["O", 0.8307, 0.3099, 0.7875], ["Ta", 0.4617, 0.1627, 0.808], ["O", 0.6552, 0.8354, 0.6386], ["La", 0.0799, 0.497, 0.794], ["La", 0.2401, 0.3002, 0.7876], ["O", 0.0112, 0.4376, 0.8837], ["O", 0.5291, 0.8748, 0.8018], ["Ta", 0.6723, 0.8966, 0.7186], ["O", 0.9962, 0.9884, 0.638], ["Ta", 0.2936, 0.3033, 0.7137], ["O", 0.8153, 0.9725, 0.886], ["O", 0.0029, 0.5332, 0.9594], ["O", 0.6684, 0.0416, 0.7409], ["La", 0.4873, 0.5931, 0.9329], ["O", 0.7917, 0.1341, 0.8403], ["O", 0.1463, 0.8042, 0.6345], ["La", 0.3333, 0.8034, 0.9322], ["O", 0.3507, 0.6554, 0.9632], ["O", 0.8259, 0.6226, 0.6354], ["O", 0.2625, 0.4071, 0.6814], ["O", 0.4888, 0.3802, 0.7105], ["O", 0.6285, 0.7077, 0.7013], ["La", 0.5752, 0.2305, 0.9363], ["Ta", 0.7491, 0.4304, 0.7874], ["La", 0.6144, 0.5738, 0.7456], ["O", 0.2877, 0.4524, 0.7352], ["O", 0.1895, 0.8394, 0.8296], ["Ta", 0.1235, 0.4429, 0.7122], ["O", 0.2805, 0.565, 0.9124], ["O", 0.5153, 0.004, 0.9583], ["O", 0.2473, 0.6008, 0.6331], ["O", 0.3687, 0.1691, 0.9616], ["O", 0.8736, 0.1801, 0.6338], ["O", 0.7875, 0.499, 0.7507], ["La", 0.662, 0.0927, 0.66], ["O", 0.8392, 0.9892, 0.6971], ["O", 0.303, 0.6621, 0.8236], ["La", 0.2387, 0.5218, 0.8667], ["O", 0.5535, 0.2799, 0.7735], ["Ta", 0.3396, 0.8372, 0.807], ["La", 0.4253, 0.6617, 0.6657], ["O", 0.8493, 0.1846, 0.9567], ["La", 0.0178, 0.0168, 0.738], ["La", 0.4848, 0.352, 0.8692], ["O", 0.546, 0.8295, 0.9114], ["La", 0.9468, 0.7931, 0.8064], ["Ta", 0.1829, 0.8929, 0.8709], ["La", 0.815, 0.36, 0.8588], ["La", 0.0235, 0.5906, 0.6571], ["O", 0.3102, 0.8283, 0.8795], ["O", 0.646, 0.7671, 0.9653], ["La", 0.9352, 0.7015, 0.9438], ["O", 0.4982, 0.5237, 0.6367], ["O", 0.5202, 0.1597, 0.6848], ["La", 0.5954, 0.9775, 0.8707], ["O", 0.4506, 0.3532, 0.9153], ["O", 0.4411, 0.5055, 0.781], ["O", 0.2237, 0.7346, 0.7767], ["O", 0.0534, 0.489, 0.7437], ["O", 0.4646, 0.975, 0.6355], ["O", 0.7099, 0.8256, 0.7531], ["O", 0.2013, 0.136, 0.6905], ["La", 0.9922, 0.1207, 0.8563], ["O", 0.9844, 0.3732, 0.6829], ["La", 0.0506, 0.3869, 0.9313], ["La", 0.5471, 0.3649, 0.6597], ["O", 0.0039, 0.8301, 0.7602], ["La", 0.8001, 0.7409, 0.8745], ["La", 0.8255, 0.791, 0.6638], ["O", 0.694, 0.4214, 0.9635], ["La", 0.7703, 0.0561, 0.7919], ["O", 0.9853, 0.7277, 0.6885], ["O", 0.5305, 0.8864, 0.6944], ["O", 0.9198, 0.5532, 0.8115], ["O", 0.6253, 0.3165, 0.8248], ["O", 0.755, 0.7158, 0.9197], ["O", 0.2824, 0.0708, 0.8862], ["La", 0.2059, 0.1567, 0.9299], ["O", 0.7106, 0.5863, 0.7957], ["O", 0.3285, 0.2027, 0.8212], ["O", 0.9967, 0.0965, 0.7813], ["O", 0.205, 0.6262, 0.6949], ["La", 0.4856, 0.1041, 0.7329], ["O", 0.2798, 0.9385, 0.7154], ["O", 0.1265, 0.353, 0.8243], ["La", 0.767, 0.9535, 0.9358], ["O", 0.1284, 0.2552, 0.8933], ["O", 0.6882, 0.3078, 0.6353], ["O", 0.1931, 0.3274, 0.9591]]}, "structure_after_r2scan": {"lattice_angstrom": [[9.567, 5.524, 0.0], [-9.567, 5.524, 0.0], [0.0, 0.0, 47.02]], "sites_fractional": [["Ga", 0.0015, 0.4999, 0.587], ["Ga", 0.1628, 0.8335, 0.5966], ["Ga", 0.9945, 0.9946, 0.5995], ["Ga", 0.1697, 0.3347, 0.589], ["Ga", 0.3197, 0.659, 0.5974], ["Ga", 0.3359, 0.1691, 0.5979], ["Ga", 0.5016, 0.5056, 0.598], ["Ga", 0.661, 0.8314, 0.5996], ["Ga", 0.4895, 0.9914, 0.5977], ["Ga", 0.6688, 0.326, 0.5978], ["Ga", 0.8301, 0.6613, 0.5977], ["Ga", 0.8324, 0.1614, 0.5968], ["N", 0.164, 0.6693, 0.5806], ["N", 0.3291, 0.0006, 0.5829], ["N", 0.1637, 0.1635, 0.5839], ["N", 0.3346, 0.5008, 0.5819], ["N", 0.4913, 0.8249, 0.584], ["N", 0.5043, 0.3369, 0.5842], ["N", 0.6676, 0.6686, 0.5836], ["N", 0.8306, 0.9954, 0.5836], ["N", 0.6634, 0.1581, 0.5833], ["N", 0.8312, 0.495, 0.5824], ["N", 0.995, 0.831, 0.5834], ["N", 0.9997, 0.3309, 0.5817], ["Ga", 0.1692, 0.67, 0.5399], ["Ga", 0.3334, 0.0003, 0.5419], ["Ga", 0.1661, 0.1631, 0.5415], ["Ga", 0.3363, 0.5026, 0.5407], ["Ga", 0.5, 0.8329, 0.5426], ["Ga", 0.5007, 0.3343, 0.5426], ["Ga", 0.667, 0.668, 0.5424], ["Ga", 0.8326, 0.9979, 0.5424], ["Ga", 0.6654, 0.1649, 0.5421], ["Ga", 0.83, 0.4998, 0.5407], ["Ga", 0.999, 0.8331, 0.5423], ["Ga", 0.9983, 0.3308, 0.5395], ["N", 0.0, 0.5, 0.5279], ["N", 0.1667, 0.8333, 0.5279], ["N", 0.0, 0.0, 0.5279], ["N", 0.1667, 0.3333, 0.5279], ["N", 0.3333, 0.6667, 0.5279], ["N", 0.3333, 0.1667, 0.5279], ["N", 0.5, 0.5, 0.5279], ["N", 0.6667, 0.8333, 0.5279], ["N", 0.5, 0.0, 0.5279], ["N", 0.6667, 0.3333, 0.5279], ["N", 0.8333, 0.6667, 0.5279], ["N", 0.8333, 0.1667, 0.5279], ["Ga", 0.0, 0.5, 0.4862], ["Ga", 0.1667, 0.8333, 0.4862], ["Ga", 0.0, 0.0, 0.4862], ["Ga", 0.1667, 0.3333, 0.4862], ["Ga", 0.3333, 0.6667, 0.4862], ["Ga", 0.3333, 0.1667, 0.4862], ["Ga", 0.5, 0.5, 0.4862], ["Ga", 0.6667, 0.8333, 0.4862], ["Ga", 0.5, 0.0, 0.4862], ["Ga", 0.6667, 0.3333, 0.4862], ["Ga", 0.8333, 0.6667, 0.4862], ["Ga", 0.8333, 0.1667, 0.4862], ["N", 0.1667, 0.6667, 0.4726], ["N", 0.3333, 1.0, 0.4726], ["N", 0.1667, 0.1667, 0.4726], ["N", 0.3333, 0.5, 0.4726], ["N", 0.5, 0.8333, 0.4726], ["N", 0.5, 0.3333, 0.4726], ["N", 0.6667, 0.6667, 0.4726], ["N", 0.8333, 1.0, 0.4726], ["N", 0.6667, 0.1667, 0.4726], ["N", 0.8333, 0.5, 0.4726], ["N", 0.0, 0.8333, 0.4726], ["N", 1.0, 0.3333, 0.4726], ["Ga", 0.1667, 0.6667, 0.431], ["Ga", 0.3333, 1.0, 0.431], ["Ga", 0.1667, 0.1667, 0.431], ["Ga", 0.3333, 0.5, 0.431], ["Ga", 0.5, 0.8333, 0.431], ["Ga", 0.5, 0.3333, 0.431], ["Ga", 0.6667, 0.6667, 0.431], ["Ga", 0.8333, 1.0, 0.431], ["Ga", 0.6667, 0.1667, 0.431], ["Ga", 0.8333, 0.5, 0.431], ["Ga", 0.0, 0.8333, 0.431], ["Ga", 1.0, 0.3333, 0.431], ["N", 0.0, 0.5, 0.4174], ["N", 0.1667, 0.8333, 0.4174], ["N", 0.0, 0.0, 0.4174], ["N", 0.1667, 0.3333, 0.4174], ["N", 0.3333, 0.6667, 0.4174], ["N", 0.3333, 0.1667, 0.4174], ["N", 0.5, 0.5, 0.4174], ["N", 0.6667, 0.8333, 0.4174], ["N", 0.5, 0.0, 0.4174], ["N", 0.6667, 0.3333, 0.4174], ["N", 0.8333, 0.6667, 0.4174], ["N", 0.8333, 0.1667, 0.4174], ["Ga", 0.0, 0.5, 0.3758], ["Ga", 0.1667, 0.8333, 0.3758], ["Ga", 0.0, 0.0, 0.3758], ["Ga", 0.1667, 0.3333, 0.3758], ["Ga", 0.3333, 0.6667, 0.3758], ["Ga", 0.3333, 0.1667, 0.3758], ["Ga", 0.5, 0.5, 0.3758], ["Ga", 0.6667, 0.8333, 0.3758], ["Ga", 0.5, 0.0, 0.3758], ["Ga", 0.6667, 0.3333, 0.3758], ["Ga", 0.8333, 0.6667, 0.3758], ["Ga", 0.8333, 0.1667, 0.3758], ["N", 0.1667, 0.6667, 0.3622], ["N", 0.3333, 1.0, 0.3622], ["N", 0.1667, 0.1667, 0.3622], ["N", 0.3333, 0.5, 0.3622], ["N", 0.5, 0.8333, 0.3622], ["N", 0.5, 0.3333, 0.3622], ["N", 0.6667, 0.6667, 0.3622], ["N", 0.8333, 1.0, 0.3622], ["N", 0.6667, 0.1667, 0.3622], ["N", 0.8333, 0.5, 0.3622], ["N", 0.0, 0.8333, 0.3622], ["N", 1.0, 0.3333, 0.3622], ["H", 0.3333, 1.0, 0.3405], ["H", 0.1667, 0.1667, 0.3405], ["H", 0.3333, 0.5, 0.3405], ["H", 0.5, 0.8333, 0.3405], ["H", 0.6667, 0.6667, 0.3405], ["H", 0.6667, 0.1667, 0.3405], ["H", 0.8333, 0.5, 0.3405], ["H", 0.0, 0.8333, 0.3405], ["H", 1.0, 0.3333, 0.3405], ["Ga", 0.0064, 0.5086, 0.9979], ["Ga", 0.1726, 0.8369, 0.9986], ["Ga", 0.9968, 0.9984, 0.9967], ["Ga", 0.1706, 0.3326, 0.998], ["Ga", 0.3384, 0.6714, 0.0004], ["Ga", 0.3361, 0.165, 0.0], ["Ga", 0.5008, 0.4981, 0.008], ["Ga", 0.6631, 0.8318, 0.001], ["Ga", 0.5043, 0.006, 0.9972], ["Ga", 0.674, 0.3488, 0.9995], ["Ga", 0.8327, 0.6652, 0.0104], ["Ga", 0.8372, 0.1749, 0.9964], ["N", 0.1706, 0.6706, 0.0137], ["N", 0.3366, 0.0001, 0.0137], ["N", 0.1655, 0.163, 0.0125], ["N", 0.3347, 0.5003, 0.0141], ["N", 0.5026, 0.8402, 0.0142], ["N", 0.5013, 0.3327, 0.0152], ["N", 0.6664, 0.6662, 0.0164], ["N", 0.8334, 0.0031, 0.0121], ["N", 0.6709, 0.1764, 0.0117], ["N", 0.8412, 0.5031, 0.0157], ["N", 0.0012, 0.835, 0.0132], ["N", 0.0056, 0.3393, 0.0119], ["Ga", 0.1665, 0.6671, 0.0546], ["Ga", 0.3346, 0.9996, 0.0546], ["Ga", 0.1663, 0.1663, 0.054], ["Ga", 0.3307, 0.4997, 0.0558], ["Ga", 0.4998, 0.8352, 0.0549], ["Ga", 0.4999, 0.3308, 0.0563], ["Ga", 0.6658, 0.6681, 0.0578], ["Ga", 0.8343, 0.002, 0.0538], ["Ga", 0.6673, 0.1668, 0.0536], ["Ga", 0.8346, 0.4972, 0.0566], ["Ga", 0.0041, 0.8375, 0.0555], ["Ga", 0.0003, 0.3338, 0.0537], ["N", 0.0, 0.5, 0.0688], ["N", 0.1667, 0.8333, 0.0688], ["N", 0.0, 0.0, 0.0688], ["N", 0.1667, 0.3333, 0.0688], ["N", 0.3333, 0.6667, 0.0688], ["N", 0.3333, 0.1667, 0.0688], ["N", 0.5, 0.5, 0.0688], ["N", 0.6667, 0.8333, 0.0688], ["N", 0.5, 0.0, 0.0688], ["N", 0.6667, 0.3333, 0.0688], ["N", 0.8333, 0.6667, 0.0688], ["N", 0.8333, 0.1667, 0.0688], ["Ga", 0.0, 0.5, 0.1105], ["Ga", 0.1667, 0.8333, 0.1105], ["Ga", 0.0, 0.0, 0.1105], ["Ga", 0.1667, 0.3333, 0.1105], ["Ga", 0.3333, 0.6667, 0.1105], ["Ga", 0.3333, 0.1667, 0.1105], ["Ga", 0.5, 0.5, 0.1105], ["Ga", 0.6667, 0.8333, 0.1105], ["Ga", 0.5, 0.0, 0.1105], ["Ga", 0.6667, 0.3333, 0.1105], ["Ga", 0.8333, 0.6667, 0.1105], ["Ga", 0.8333, 0.1667, 0.1105], ["N", 0.1667, 0.6667, 0.1241], ["N", 0.3333, 1.0, 0.1241], ["N", 0.1667, 0.1667, 0.1241], ["N", 0.3333, 0.5, 0.1241], ["N", 0.5, 0.8333, 0.1241], ["N", 0.5, 0.3333, 0.1241], ["N", 0.6667, 0.6667, 0.1241], ["N", 0.8333, 1.0, 0.1241], ["N", 0.6667, 0.1667, 0.1241], ["N", 0.8333, 0.5, 0.1241], ["N", 0.0, 0.8333, 0.1241], ["N", 1.0, 0.3333, 0.1241], ["Ga", 0.1667, 0.6667, 0.1657], ["Ga", 0.3333, 1.0, 0.1657], ["Ga", 0.1667, 0.1667, 0.1657], ["Ga", 0.3333, 0.5, 0.1657], ["Ga", 0.5, 0.8333, 0.1657], ["Ga", 0.5, 0.3333, 0.1657], ["Ga", 0.6667, 0.6667, 0.1657], ["Ga", 0.8333, 1.0, 0.1657], ["Ga", 0.6667, 0.1667, 0.1657], ["Ga", 0.8333, 0.5, 0.1657], ["Ga", 0.0, 0.8333, 0.1657], ["Ga", 1.0, 0.3333, 0.1657], ["N", 0.0, 0.5, 0.1793], ["N", 0.1667, 0.8333, 0.1793], ["N", 0.0, 0.0, 0.1793], ["N", 0.1667, 0.3333, 0.1793], ["N", 0.3333, 0.6667, 0.1793], ["N", 0.3333, 0.1667, 0.1793], ["N", 0.5, 0.5, 0.1793], ["N", 0.6667, 0.8333, 0.1793], ["N", 0.5, 0.0, 0.1793], ["N", 0.6667, 0.3333, 0.1793], ["N", 0.8333, 0.6667, 0.1793], ["N", 0.8333, 0.1667, 0.1793], ["Ga", 0.0, 0.5, 0.2209], ["Ga", 0.1667, 0.8333, 0.2209], ["Ga", 0.0, 0.0, 0.2209], ["Ga", 0.1667, 0.3333, 0.2209], ["Ga", 0.3333, 0.6667, 0.2209], ["Ga", 0.3333, 0.1667, 0.2209], ["Ga", 0.5, 0.5, 0.2209], ["Ga", 0.6667, 0.8333, 0.2209], ["Ga", 0.5, 0.0, 0.2209], ["Ga", 0.6667, 0.3333, 0.2209], ["Ga", 0.8333, 0.6667, 0.2209], ["Ga", 0.8333, 0.1667, 0.2209], ["N", 0.1667, 0.6667, 0.2346], ["N", 0.3333, 1.0, 0.2346], ["N", 0.1667, 0.1667, 0.2346], ["N", 0.3333, 0.5, 0.2346], ["N", 0.5, 0.8333, 0.2346], ["N", 0.5, 0.3333, 0.2346], ["N", 0.6667, 0.6667, 0.2346], ["N", 0.8333, 1.0, 0.2346], ["N", 0.6667, 0.1667, 0.2346], ["N", 0.8333, 0.5, 0.2346], ["N", 0.0, 0.8333, 0.2346], ["N", 1.0, 0.3333, 0.2346], ["H", 0.3333, 1.0, 0.2562], ["H", 0.1667, 0.1667, 0.2562], ["H", 0.3333, 0.5, 0.2562], ["H", 0.5, 0.8333, 0.2562], ["H", 0.6667, 0.6667, 0.2562], ["H", 0.6667, 0.1667, 0.2562], ["H", 0.8333, 0.5, 0.2562], ["H", 0.0, 0.8333, 0.2562], ["H", 1.0, 0.3333, 0.2562], ["O", 0.7143, 0.5015, 0.8756], ["O", 0.161, 0.8377, 0.96], ["O", 0.3778, 0.0285, 0.7819], ["O", 0.0232, 0.9264, 0.8535], ["La", 0.2716, 0.9894, 0.6676], ["La", 0.5502, 0.6979, 0.8126], ["O", 0.982, 0.9688, 0.9578], ["La", 0.0911, 0.7349, 0.7323], ["O", 0.27, 0.207, 0.7471], ["O", 0.6442, 0.1876, 0.8908], ["O", 0.4365, 0.0418, 0.8352], ["La", 0.0442, 0.2049, 0.6654], ["O", 0.5015, 0.595, 0.86], ["O", 0.782, 0.8774, 0.8212], ["O", 0.0737, 0.2543, 0.7173], ["O", 0.3427, 0.1869, 0.6363], ["O", 0.0335, 0.7784, 0.8974], ["O", 0.8286, 0.3261, 0.7898], ["Ta", 0.4544, 0.1811, 0.8093], ["O", 0.6534, 0.835, 0.6384], ["La", 0.0744, 0.5155, 0.7952], ["La", 0.2353, 0.3211, 0.7875], ["O", 0.0125, 0.4484, 0.8835], ["O", 0.5307, 0.907, 0.8051], ["Ta", 0.6659, 0.9054, 0.7194], ["O", 0.9976, 0.9951, 0.6386], ["Ta", 0.2979, 0.32, 0.7138], ["O", 0.7958, 0.9651, 0.8834], ["O", 0.9948, 0.5332, 0.9597], ["O", 0.6629, 0.0561, 0.7395], ["La", 0.4866, 0.6018, 0.9312], ["O", 0.7883, 0.1463, 0.8404], ["O", 0.1498, 0.8084, 0.6345], ["La", 0.3328, 0.8132, 0.9317], ["O", 0.3465, 0.6628, 0.9627], ["O", 0.8249, 0.6295, 0.636], ["O", 0.2633, 0.4216, 0.6812], ["O", 0.4926, 0.3919, 0.7106], ["O", 0.6309, 0.7176, 0.7017], ["La", 0.5662, 0.2397, 0.9346], ["Ta", 0.7462, 0.4456, 0.7892], ["La", 0.6141, 0.5857, 0.7464], ["O", 0.2916, 0.4695, 0.7348], ["O", 0.1772, 0.8422, 0.8296], ["Ta", 0.125, 0.4562, 0.7121], ["O", 0.2776, 0.5621, 0.9119], ["O", 0.511, 0.0138, 0.9583], ["O", 0.2429, 0.598, 0.6325], ["O", 0.3655, 0.1735, 0.9622], ["O", 0.8686, 0.183, 0.6345], ["O", 0.7929, 0.5173, 0.7527], ["La", 0.659, 0.1009, 0.6618], ["O", 0.8375, 0.9985, 0.6985], ["O", 0.3071, 0.6816, 0.8213], ["La", 0.2388, 0.5636, 0.866], ["O", 0.5533, 0.2974, 0.7748], ["Ta", 0.334, 0.8579, 0.807], ["La", 0.424, 0.669, 0.6659], ["O", 0.8493, 0.1849, 0.9576], ["La", 0.029, 0.0324, 0.737], ["La", 0.483, 0.3783, 0.8678], ["O", 0.5396, 0.8381, 0.9112], ["La", 0.9419, 0.81, 0.8054], ["Ta", 0.1726, 0.8952, 0.8708], ["La", 0.8113, 0.3662, 0.8594], ["La", 0.0192, 0.5969, 0.6575], ["O", 0.2903, 0.8139, 0.8786], ["O", 0.6464, 0.7765, 0.9647], ["La", 0.9315, 0.7065, 0.9424], ["O", 0.4939, 0.5249, 0.6363], ["O", 0.5109, 0.1623, 0.6853], ["La", 0.5915, 0.9827, 0.8685], ["O", 0.4401, 0.3604, 0.9145], ["O", 0.4414, 0.5203, 0.7815], ["O", 0.2151, 0.7536, 0.7767], ["O", 0.0542, 0.4971, 0.7441], ["O", 0.4665, 0.9777, 0.636], ["O", 0.6807, 0.8283, 0.7551], ["O", 0.2079, 0.153, 0.6903], ["La", 0.9825, 0.1272, 0.8567], ["O", 0.9821, 0.3838, 0.6832], ["La", 0.0482, 0.3873, 0.9306], ["La", 0.5369, 0.3652, 0.66], ["O", 0.9814, 0.8315, 0.7581], ["La", 0.7873, 0.7437, 0.8733], ["La", 0.8221, 0.7981, 0.6651], ["O", 0.6849, 0.425, 0.9641], ["La", 0.7706, 0.0733, 0.7912], ["O", 0.9874, 0.7421, 0.6878], ["O", 0.5245, 0.8883, 0.6942], ["O", 0.9136, 0.5669, 0.8142], ["O", 0.6191, 0.33, 0.8266], ["O", 0.754, 0.726, 0.9193], ["O", 0.2756, 0.0655, 0.889], ["La", 0.1961, 0.1524, 0.9309], ["O", 0.7081, 0.6023, 0.7974], ["O", 0.3241, 0.2272, 0.8219], ["O", 0.9981, 0.1103, 0.7799], ["O", 0.2013, 0.6388, 0.6949], ["La", 0.4748, 0.1208, 0.7344], ["O", 0.2641, 0.9522, 0.7177], ["O", 0.1274, 0.3762, 0.8254], ["La", 0.7688, 0.9628, 0.9335], ["O", 0.0705, 0.215, 0.9004], ["O", 0.6858, 0.3136, 0.6361], ["O", 0.1899, 0.3298, 0.9596]]}, "definitions": "The barrier for holes is the channel's valence edge less the insulator's, and that for electrons is the insulator's conduction edge less the channel's. By our own rule, the glass's valence edge passes over one filled level for every 20 anions, which in oxides usually puts it 0.2 to 0.7 eV under the highest, and with nitrogen can put it further. Its conduction edge passes over up to as many empty levels that are spread over fewer than ten atoms.", "run_times": ["r²SCAN and HSE06 on the channel's crystal (4 atoms): 11 s on 16 vCPUs (Intel Xeon).", "melt, quench and vibrations of the glass with PET-MAD, 6 runs (92 atoms): 777 to 932 s each on 4 vCPUs (Intel Xeon).", "r²SCAN relaxation of the glass in the DFT code, 6 runs (92 atoms): 192 to 1,017 s each on 16 vCPUs (AMD EPYC, Intel Xeon).", "levels of the glass in the DFT code, once with HSE06 and twice with dielectric-dependent PBE0, 6 runs (92 atoms): 218 to 322 s each on 16 vCPUs (AMD EPYC).", "melt and quench of the insulator on the channel with PET-MAD, 10 runs (274 atoms): 788 to 3,879 s each on 16 vCPUs (AMD EPYC, Intel Xeon).", "r²SCAN relaxation of the stack in the DFT code, 10 runs (364 atoms): 490 to 1,588 s each on 16 vCPUs (AMD EPYC, Intel Xeon)."]}